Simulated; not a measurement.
{"formula": "LaPd6Ga4", "space_group": "P-6m2", "property": "electric field gradients and quadrupole couplings", "method": {"name": "r²SCAN", "program": "dft", "known_error": "In our tests on 74 crystals, 83 quadrupole couplings of various elements lay typically 10% from the measured ones, and within 25% four times in five, though small ones can be far off."}, "caution": "Some of these results are doubtful; see the notes after them.", "values": {"sites": null}, "structure": {"cell": {"a": 7.299, "c": 3.975}, "sites": [["La", "1a", 0, 0, 0], ["Pd", "3j", 0.5334, 0.4666, 0], ["Pd", "3k", 0.2009, 0.7991, 0.5], ["Ga", "1c", "1/3", "2/3", 0], ["Ga", "3k", 0.7978, 0.2022, 0.5]], "relaxed_in": "r²SCAN", "starting_structure": "a calculated one from the Alexandria database"}, "ground_state": {"method": "r²SCAN", "program": "dft", "energy_above_hull_meV_per_atom": 0, "magnetic_order": "none"}, "notes_on_the_results": {"notes": ["The gradients are for atoms at rest. Vzz is the tensor's principal value of largest size, in 10²¹ V/m², and η its asymmetry. C_Q is the size of eQVzz/h, for ⁶⁹Ga, which has spin 3/2 and Q = +171 mb (Stone, IAEA, INDC(NDS)-0833, 2021). A site's number counts its element's sites in the structure's order. None is given as a value, since a gradient at Ga didn't settle.", "The gradient at Ga1 didn't settle, since its Vzz of about 0.00 changes by 0.05 on a coarser mesh of k-points.", "At Ga2, Vzz = +3.72 at right angles to c and η = 0.91, so ⁶⁹Ga has C_Q = 15.4 MHz and its NQR line at 8.68 MHz.", "By Löwdin's projections, Ga2's p orbital along the axis of Vzz holds 0.69 electrons, and the two across it 0.76 each on average. These counts move charge from anions to cations, so they compare only between sites with like neighbours, and to about 0.03 electron. In our tests an imbalance of under 0.2 electron followed the gradient poorly.", "Vzz at other sites: La −5.61, Pd1 −1.79, Pd2 +5.44.", "At another element's site that isn't called unsure, a coarser mesh of k-points may change the gradient by up to a quarter, or by 0.04 × 10²¹ V/m² where it is small."]}, "run_times": {"this_property": ["r²SCAN single point with electric field gradients (11 atoms, 1,296 k-points): 21 s on 16 vCPUs (AMD EPYC).", "r²SCAN single point with electric field gradients (11 atoms, 637 k-points): 40 s on 4 vCPUs (AMD EPYC).", "r²SCAN single point (11 atoms, 637 k-points): 47 s on 4 vCPUs (AMD EPYC).", "Together these used 11 vCPU-minutes."]}}